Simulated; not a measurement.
{"formula": "La2O3", "space_group": "P-3m1", "property": "a dopant's or impurity's charge states, levels and formation energy", "of": {"defect": "P on La's site"}, "series": ["Guests on La's site in La2O3 (P-3m1)", "P on La's site in different crystals"], "results": {"r²SCAN": {"method": {"name": "r²SCAN supercell at one k-point, searched from several starting structures in PBEsol, corrected for its size, and set against HSE06's band edges, with the energies of the states that are stable or nearly so from a larger supercell of 120 atoms", "program": "VASP 6.6.1 for the supercells and the alignment of the band edges, and our DFT code for the host's permittivities, gap in HSE06 and competing phases, with our own scripts for the search, the relaxations and the size correction", "known_error": "As it's run here, against 16 measured levels of s and p elements on a site (12 in Si or Ge), this method was 0.09 eV off on average, or 7% of the gap (34% at worst), where guessing mid-gap is 31% off. That passed our mark. It gave no value for 2 more. The tests of the method as it's run here weren't blind: the calculation, and our rules for which values count, were refined after results on those cases had been seen, though nothing was fitted to them. Formation energies were checked only for 8 interstitial 3d metals in Si, and were 0.43 eV (16%) from measured ones on average, and mostly too low.", "formation_energies": "They are VASP's, all lowered by 0.11 eV, which is our DFT code's difference from it on single points at a charge of +2, each with its own elements. That is because VASP's PAW files here are lighter."}, "values": {"host_band_gap_in_HSE06_eV": 5.28, "stable_charges": [2, 0], "further_charges_may_be_stable": true, "transition_levels": [{"charges": "+2/0", "above_valence_band_eV": 3.7, "below_conduction_band_eV": 1.58}], "formation_energy_with_fermi_level_at_valence_band_top_eV": {"+2": -4.59, "0": 2.81}, "formation_energy_with_fermi_level_in_mid_gap_eV": 0.69, "growth_for_these_energies": {"favours_the_defect": "most", "chemical_potentials_from_elements_at_0_K_eV": {"P": -0.6, "La": -3.03}, "in_equilibrium_with": ["solid La₄P₃O₄ (structure by analogy)", "solid La₃O₃(PO₄) from the Materials Project"]}}, "bader_charges": {"method": "Bader's partition of r²SCAN's density in our DFT code, on VASP's structures and spins, in units of e. They are usually much smaller than formal charges.", "by_the_cell's_charge": {"+2": {"guest": 3.87, "atom_that_it_replaces": 2.09, "nearest_neighbours": [{"element": "O", "count": 4, "mean_charge": -1.57, "in_the_perfect_crystal": -1.37}]}, "0": {"guest": 2.3, "atom_that_it_replaces": 2.09, "nearest_neighbours": [{"element": "O", "count": 3, "mean_charge": -1.54, "in_the_perfect_crystal": -1.37}]}}}, "second_code": {"method": "Our DFT code repeated the stable states in r²SCAN as single points on VASP's structures and spins, with its own PAW files and its own energies of the elements. It then searched each for a lower electronic state, with the spin free and the atoms held. The structures, the band edges, any change in a larger supercell and any hydrogen-like estimate are taken from the first calculation, so those aren't checked.", "levels_above_valence_band": {"(+2/0)": {"VASP_eV": 3.7, "dft_eV": 3.71, "difference_as_percent_of_the_gap": 0.3}}, "formation_energy_from_the_elements_in_mid_gap": {"VASP_eV": 3.23, "dft_eV": 3.12, "difference_as_percent": -3.4}, "search_by_charge": {"+2": "It found no state more than 0.05 eV lower.", "0": "It found no state more than 0.05 eV lower."}}}, "HSE06": {"method": {"name": "HSE06 supercell at one k-point, with the atoms relaxed from where r²SCAN left them after a search in PBEsol, and corrected for its size, with r²SCAN's changes of energy in a larger supercell of 120 atoms", "program": "Our DFT code, after the semilocal runs in VASP 6.6.1, with our own scripts for the search, the relaxations and the size correction", "known_error": "As it's run here, against 18 measured levels of s and p elements on a site (13 in Si or Ge), this method was 0.08 eV off on average, or 9% of the gap (36% at worst), and mostly too high, where guessing mid-gap is 32% off. That passed our mark. The tests of the method as it's run here weren't blind: the calculation, and our rules for which values count, were refined after results on those cases had been seen, though nothing was fitted to them."}, "values": {"host_band_gap_eV": 5.23, "stable_charges": [2, 0], "further_charges_may_be_stable": true, "transition_levels": [{"charges": "+2/0", "above_valence_band_eV": 3.78, "below_conduction_band_eV": 1.46}]}}, "DD-RSH-CAM": {"method": {"name": "DD-RSH-CAM supercell at one k-point, with the atoms relaxed from where r²SCAN left them after a search in PBEsol, and corrected for its size, with r²SCAN's changes of energy in a larger supercell of 120 atoms", "program": "Our DFT code, after the semilocal runs in VASP 6.6.1, with our own scripts for the search, the relaxations and the size correction", "known_error": "As it's run here, against 16 measured levels of s and p elements on a site (13 in Si or Ge), this method was 0.10 eV off on average, or 10% of the gap (42% at worst), and mostly too high, where guessing mid-gap is 31% off. That passed our mark. It gave no value for 2 more. The tests of the method as it's run here weren't blind: the calculation, and our rules for which values count, were refined after results on those cases had been seen, though nothing was fitted to them."}, "values": {"host_band_gap_eV": 6.23, "stable_charges": [2, 0], "further_charges_may_be_stable": true, "transition_levels": [{"charges": "+2/0", "above_valence_band_eV": 4.62, "below_conduction_band_eV": 1.61}]}}}, "agreement": "The functionals r²SCAN, HSE06 and DD-RSH-CAM agree that this defect can turn positive (a donor level), and that it is stable at a charge of +2 and 0. A level counts here however deep it is, and needn't dope the crystal. Further charges may be stable in each. The one level that can be compared is (+2/0): r²SCAN, HSE06 and DD-RSH-CAM put it 70%, 72% and 74% of the way up their gaps, and differ by 4% of the gap. These results aren't independent: the hybrids start from r²SCAN's structures and spins, or from each other's, and try no other charge, and r²SCAN takes HSE06's band edges.", "formation_energy_from_the_elements_in_mid_gap": {"about": "The guest comes from its element at 0 K, and any atom that it replaces returns to its own, so no compound limits their chemical potentials. The Fermi level is in the middle of HSE06's gap, and each method has its own lowest charge there. The elements have r²SCAN's structures and magnetic orders in each method, but for weak moments and moves worth under 0.05 eV, and any change that r²SCAN found in a larger supercell is added in each. Unless it's noted otherwise, the r²SCAN and rev-vdW-DF2 values are VASP's, shifted by our DFT code's difference from it on single points in r²SCAN. The HSE06 value comes from the same code and supercells as its levels, with no dispersion forces. The rev-vdW-DF2 value comes from single points in VASP on r²SCAN's structures and spins, at each charge within 0.5 eV of the lowest in r²SCAN. HSE06's and rev-vdW-DF2's formation energies haven't been checked against measurements. HSE06's value rests on elemental La, and a hybrid is poorly suited to a metal with partly filled d bands.", "r²SCAN": {"program": "VASP, shifted towards our DFT code", "charge": 2, "energy_eV": 3.12}, "HSE06": {"program": "our DFT code", "charge": 2, "energy_eV": 2.68, "by_charge_with_fermi_level_at_valence_band_top_eV": {"+2": -2.56, "0": 5.0}}, "rev-vdW-DF2": {"program": "VASP, shifted towards our DFT code", "charge": 2, "energy_eV": 3.7}, "agreement": {"on_the_sign": "they agree", "spread_eV": 1.02, "spread_as_percent_of_the_mean_size": 32}}, "explaining_quantities": {"about": "These are for the first supercell, and the charges that came out stable, except those whose energy is only an estimate. Each functional relaxes from the last one's structure, and stops once it's predicted to gain under 8 meV more (16 in r²SCAN, after its first step), so distances may be a few hundredths of an Å off its own minimum, or still the last one's. One k-point can split bonds that should be equal, by as much as 6% for a soft centre in a narrow gap, and so a splitting of that size doesn't show a real distortion. A guest's move off its site may be false too. Orbitals are Kohn–Sham ones at the supercell's one k-point, which misses the band edges, and count from that functional's own valence-band top with no correction for the cell's charge, so they aren't transition levels. The nearest atoms needn't all be bonded.", "host_band_edges_on_r²SCAN's_structure_with_the_mean_potentials_aligned": {"r²SCAN": {"valence_band_top_eV": 0.0, "conduction_band_bottom_eV": 4.24}, "HSE06": {"valence_band_top_eV": -0.69, "conduction_band_bottom_eV": 4.59}}, "host_static_permittivity_in_r²SCAN_principal_values": [26.0, 26.0, 26.7], "r²SCAN": {"moments_and_shares": "within VASP's atomic spheres", "nearest_atoms_of_the_replaced_atom_Å": {"O": [2.36, 2.36, 2.36, 2.45, 2.73, 2.73, 2.73]}, "by_charge": {"+2": {"nearest_atoms_Å": {"O": [1.54, 1.54, 1.54, 1.58], "La": [3.42, 3.42, 3.43]}, "guest_off_its_site_Å": 0.85, "largest_move_of_a_host_atom_Å": 0.81, "the_cell's_moment_μB": 0, "highest_filled_orbital": {"eV": 0.06, "percent_on_the_guest": 0}, "lowest_empty_orbital": {"eV": 4.24, "percent_on_the_guest": 1}}, "0": {"nearest_atoms_Å": {"O": [1.64, 1.64, 1.64, 3.13, 3.13, 3.13, 3.41]}, "guest_off_its_site_Å": 0.09, "largest_move_of_a_host_atom_Å": 1.05, "the_cell's_moment_μB": 0, "highest_filled_orbital": {"eV": 1.5, "percent_on_the_guest": 34}, "lowest_empty_orbital": {"eV": 4.24, "percent_on_the_guest": 0}}}}, "HSE06": {"moments_and_shares": "Hirshfeld's and Voronoi's, in our DFT code", "nearest_atoms_of_the_replaced_atom_Å": {"O": [2.36, 2.36, 2.36, 2.44, 2.73, 2.73, 2.73]}, "by_charge": {"+2": {"nearest_atoms_Å": {"O": [1.54, 1.54, 1.54, 1.58], "La": [3.41, 3.41, 3.42]}, "guest_off_its_site_Å": 0.85, "largest_move_of_a_host_atom_Å": 0.81, "the_cell's_moment_μB": 0, "highest_filled_orbital": {"eV": 0.04, "percent_on_the_guest": 0}, "lowest_empty_orbital": {"eV": 5.3, "percent_on_the_guest": 0}}, "0": {"nearest_atoms_Å": {"O": [1.64, 1.64, 1.64, 3.16, 3.16, 3.16, 3.42]}, "guest_off_its_site_Å": 0.1, "largest_move_of_a_host_atom_Å": 1.08, "the_cell's_moment_μB": 0, "highest_filled_orbital": {"eV": 1.59, "percent_on_the_guest": 44}, "lowest_empty_orbital": {"eV": 5.28, "percent_on_the_guest": 0}}}}, "DD-RSH-CAM": {"moments_and_shares": "Hirshfeld's and Voronoi's, in our DFT code", "nearest_atoms_of_the_replaced_atom_Å": {"O": [2.36, 2.36, 2.36, 2.44, 2.73, 2.73, 2.73]}, "by_charge": {"+2": {"nearest_atoms_Å": {"O": [1.53, 1.53, 1.53, 1.56], "La": [3.39, 3.39, 3.4]}, "guest_off_its_site_Å": 0.86, "largest_move_of_a_host_atom_Å": 0.82, "the_cell's_moment_μB": 0, "highest_filled_orbital": {"eV": 0.01, "percent_on_the_guest": 0}, "lowest_empty_orbital": {"eV": 6.34, "percent_on_the_guest": 0}}, "0": {"nearest_atoms_Å": {"O": [1.62, 1.62, 1.62, 3.19, 3.19, 3.19, 3.41]}, "guest_off_its_site_Å": 0.13, "largest_move_of_a_host_atom_Å": 1.11, "the_cell's_moment_μB": 0, "highest_filled_orbital": {"eV": 1.92, "percent_on_the_guest": 48}, "lowest_empty_orbital": {"eV": 6.3, "percent_on_the_guest": 0}}}}}, "structure": {"host": {"relaxed_in": "r²SCAN", "relaxed_by": "our DFT code", "cell": {"a": 3.935, "c": 6.127}, "sites": [["La", "2d", "1/3", "2/3", 0.2462], ["O", "1a", 0, 0, 0], ["O", "2d", "1/3", "2/3", 0.6461]], "starting_structure": "a calculated one from the Materials Project"}, "defect_in_r²SCAN": {"supercell_vectors_Å": [[7.871, 0.0, -6.127], [-3.935, 6.816, -6.127], [3.935, 6.816, 6.127]], "the_16_nearest_atoms_from_the_guest_by_charge_Å": {"+2": [["O", 0.03, 1.49, -0.4], ["O", 1.28, -0.78, -0.38], ["O", -1.31, -0.72, -0.38], ["O", 0.0, 0.01, 1.58], ["La", -2.04, -1.11, 2.52], ["La", 1.98, -1.21, 2.52], ["La", 0.06, 2.32, 2.53], ["O", 2.41, 1.15, -2.51], ["O", -0.21, -2.67, -2.51], ["O", -2.22, 1.51, -2.51], ["La", -1.93, 3.3, -0.82], ["La", -1.9, -3.32, -0.82], ["La", 3.83, 0.02, -0.82], ["La", 2.01, 3.31, -0.95], ["La", 1.86, -3.41, -0.95], ["La", -3.88, 0.1, -0.95]], "0": [["O", 1.28, -0.77, 0.67], ["O", 0.03, 1.5, 0.67], ["O", -1.31, -0.73, 0.67], ["O", 2.31, 1.26, -1.69], ["O", -2.24, 1.37, -1.69], ["O", -0.07, -2.63, -1.69], ["O", 0.0, 0.0, 3.41], ["La", 1.96, -1.07, -3.1], ["La", -0.06, 2.24, -3.1], ["La", -1.91, -1.17, -3.1], ["O", -0.01, 0.0, -3.84], ["La", 3.85, 0.07, -0.09], ["La", -1.99, 3.3, -0.09], ["La", -1.86, -3.38, -0.09], ["La", 1.95, 3.33, -0.12], ["La", 1.9, -3.36, -0.12]]}}}, "notes": {"on all the methods": ["Charges from +2 to 0 were calculated, in a supercell of 60 atoms whose images lie 10.0 Å apart. There, at one mean-value k-point, away from Γ, VASP relaxed 40 defect structures with PBEsol, and then, with r²SCAN, the best at each charge that the defect held. A relaxation stops, often at its first step in the second functional, once it is predicted to gain under 4 meV more in the first or 8 meV in the second (16 after its first step), and that gain is counted. One that runs out of steps may have up to 50 meV left. The size correction (after Kumagai and Oba) uses a static permittivity of 26 to 27 by axis. Of the structures in PBEsol, 24 began from random distortions, at charges of +2 and 0. Where PBEsol left other forms near the best there, the lowest few were relaxed in r²SCAN too. Last, two in PBEsol began from the best structure of a nearby charge. That stage, with its finds carried to nearby charges, lowered the first supercell's own state by 0.12 eV at 0.", "Much of the conduction-band bottom lies on La, whose 4f levels r²SCAN misplaces, so the defect's levels are less sure than usual. No run was made at a negative charge, since the search stops where PBEsol shows no level of the defect's own for more electrons, so such a state isn't ruled out.", "Only the nearest neighbours are listed, so longer bonds may be left out.", "Every value leaves out spin–orbit coupling, which in r²SCAN hardly changes the host's gap.", "The host was relaxed with its symmetry kept. On a coarser k-mesh that both codes took, VASP's gap with the supercell's PAW files differs from our DFT code's in HSE06 by +0.012 eV (+0.2%), and in DD-RSH-CAM by +0.013 eV (+0.2%).", "DD-RSH-CAM's share of exact exchange comes from the electronic permittivity in r²SCAN, and wasn't made self-consistent. Fitted to the screening in the random-phase approximation on r²SCAN's bands, its inverse range is 1.44 Å⁻¹.", "The search can still miss a lower structure. In 91 settled defects of a random sample, twelve further random starting structures at each charge that they held lowered the least energy at some Fermi level by over 0.1 eV in 11, in r²SCAN's first supercell. The median of those falls was 0.4 eV (17% of the gap), and the largest 1.9 eV. Counting unstable charges too, 27 of 424 states fell by over 0.1 eV. This record's values include no such further random structures.", "At a charge of 0, the stage with random starts replaced the search's earlier state, for a gain of under 0.5 eV. That earlier state didn't go on to any larger supercell or hybrid, where it could be the lower. ", "To scale any error here, 0.1 eV is 1.9% of this crystal's gap in HSE06. The tests and other runs of ours that the methods' notes cite mostly used earlier builds of the programs."], "on r²SCAN": ["Aligned by the mean electrostatic potential, HSE06's valence-band top lies 0.69 eV below r²SCAN's, and its conduction-band bottom 0.35 eV above r²SCAN's, whose gap is 4.24 eV with the supercell's settings. Unless it is said below, a deep level stays put while those edges move, so its depth changes by that edge's shift.", "With r²SCAN, VASP also relaxed the states that are stable or nearly so in a larger supercell, of 120 atoms whose images lie 13.6 Å apart, and corrected them likewise. That changed their energies by −0.03 eV at +2, +0.11 eV at +1 and +0.04 eV at 0. The results include those changes, while the structures are the first cell's. Any other charge takes the change of the nearest one that was repeated. Counting from the valence-band top, the first cell alone gave (+2/0) at 3.67 eV.", "The level (+2/0) takes more than one electron at once (negative U), and there the charge +1 lies 1.00 eV higher with its electron self-trapped (and its self-interaction taken out).", "At a charge of +2, it has 4 O at 1.54 to 1.58 Å, where La had 7 O at 2.37 to 2.73 Å (of which 3 O are now 3.67 Å away), and lies 0.9 Å off the site, and 3 O atoms have moved 0.8 Å towards the defect's site. At a charge of 0, it has 3 O at 1.64 Å, where La had 7 O at 2.37 to 2.73 Å (of which 4 O are now 3.13 to 3.41 Å away), and one O atom has moved 1.1 Å away from the defect's site.", "These further numbers aren't settled. The distortion that traps the electron costs 0.50 eV, so that its light would peak at 4.20 eV.", "With the Fermi level at the valence-band top, the formation energy is 0.11 eV at a charge of +1. By these runs that charge is never stable.", "O₂ is taken as no richer than at 1000 K and 1 bar, and all else is at 0 K. With the Fermi level less than 2.30 eV above the valence-band top its energy is below zero, so it would form until it had pushed the Fermi level back.", "HSE06 often makes so wide a gap too narrow, by a few tenths of an eV or, in the widest, by over 2 eV, so levels may lie further from one edge or both than is given, and one just inside the true gap may be missed. The edges' error also passes into the formation energies of charged states, and of those with a shallow or localised carrier.", "The chemical potentials rest on energies at 0 K in r²SCAN, by our DFT code, of the elements, the host and any competing phases, each relaxed within its symmetry and searched for lower magnetic states in small cells. Those phases were picked from lists of known and predicted crystals by earlier calculations and learned potentials' estimates, so one may have been missed. Unmeasured cells that seem to be only the host with a little of the guest weren't counted.", "The potentials depend on a compound of which our lists have no measured structure. If it isn't really so stable, the defect would usually cost less."], "on HSE06": ["Our DFT code then relaxed the perfect cell and four of the defect's structures in HSE06, on the same lattice. The perfect cell's atoms moved by up to 0.01 Å, which gained 0.01 eV, and the defect's structures were given the same moves beforehand. The valence-band top and the gap of 5.23 eV are HSE06's by our DFT code for the crystal's own cell, whose atoms were relaxed likewise, but on a k-mesh and with its symmetry kept. That narrowed the gap by 0.05 eV.", "At each structure's end our DFT code searched for a lower electronic state, with the net spin free. The atoms were held in that search, so it can miss a state that is lower only once they have moved. For the states that count it found none more than 0.03 eV lower.", "With r²SCAN, VASP also relaxed the states that are stable or nearly so in a larger supercell, of 120 atoms whose images lie 13.6 Å apart, and corrected them likewise. That changed their energies by −0.03 eV at +2, +0.11 eV at +1 and +0.04 eV at 0. HSE06 wasn't run in that cell, and its energies at those charges are given the same changes. Any other charge takes the change of the nearest one that was repeated.", "As the Fermi level rises through the gap, the defect's charge goes from +2 to 0. (+2/0) lies 3.78 eV above the valence-band top and 1.46 eV below the conduction-band bottom. It takes more than one electron at once (negative U), and there the charge +1 lies 1.01 eV higher. No negative state was found to be stable in the gap.", "Counting from the valence-band top, the study from r²SCAN's energies, in HSE06's gap of 5.28 eV on r²SCAN's structure, has (+2/0) at 3.70 eV.", "At a charge of +2, it has 4 O at 1.54 to 1.58 Å, where La had 7 O at 2.36 to 2.73 Å (of which 3 O are now 3.68 Å away), and lies 0.9 Å off the site, and 3 O atoms have moved 0.8 Å towards the defect's site. At a charge of 0, it has 3 O at 1.64 Å, where La had 7 O at 2.36 to 2.73 Å (of which 4 O are now 3.16 to 3.42 Å away), and one O atom has moved 1.1 Å away from the defect's site.", "The defect's own relaxation in HSE06 gained 0.02 eV at +2, 0.04 eV at +1 and 0.04 eV at 0.", "HSE06 often makes so wide a gap too narrow, by a few tenths of an eV or, in the widest, by over 2 eV, so levels may lie further from one edge or both than is given, and one just inside the true gap may be missed."], "on DD-RSH-CAM": ["Our DFT code then relaxed the perfect cell and four of the defect's structures in DD-RSH-CAM, on the same lattice. The perfect cell's atoms moved by up to 0.01 Å, which gained 0.03 eV, and the defect's structures were given the same moves beforehand. The valence-band top and the gap of 6.23 eV are DD-RSH-CAM's by our DFT code for the crystal's own cell, whose atoms were relaxed likewise, but on a k-mesh and with its symmetry kept. That narrowed the gap by 0.07 eV. DD-RSH-CAM's share of exact exchange falls from 100% at short range to 22% at long range, which is the inverse of the crystal's electronic permittivity, and is half way between at 0.3 Å.", "At each structure's end our DFT code searched for a lower electronic state, with the net spin free. The atoms were held in that search, so it can miss a state that is lower only once they have moved. For the states that count it found none more than 0.03 eV lower.", "With r²SCAN, VASP also relaxed the states that are stable or nearly so in a larger supercell, of 120 atoms whose images lie 13.6 Å apart, and corrected them likewise. That changed their energies by −0.03 eV at +2, +0.11 eV at +1 and +0.04 eV at 0. DD-RSH-CAM wasn't run in that cell, and its energies at those charges are given the same changes. Any other charge takes the change of the nearest one that was repeated.", "As the Fermi level rises through the gap, the defect's charge goes from +2 to 0. (+2/0) lies 4.62 eV above the valence-band top and 1.61 eV below the conduction-band bottom. It takes more than one electron at once (negative U), and there the charge +1 lies 0.84 eV higher. No negative state was found to be stable in the gap.", "Counting from the valence-band top, the study from r²SCAN's energies, in HSE06's gap of 5.3 eV, has (+2/0) at 3.70 eV. That puts (+2/0) 1.59 eV below HSE06's conduction-band bottom.", "At a charge of +2, it has 4 O at 1.53 to 1.56 Å, where La had 7 O at 2.36 to 2.73 Å (of which 3 O are now 3.71 Å away), and lies 0.9 Å off the site, and 3 O atoms have moved 0.8 Å towards the defect's site. At a charge of 0, it has 3 O at 1.62 Å, where La had 7 O at 2.36 to 2.73 Å (of which 4 O are now 3.19 to 3.41 Å away), and one O atom has moved 1.1 Å away from the defect's site.", "The defect's own relaxation in DD-RSH-CAM gained 0.07 eV at +2, 0.09 eV at +1 and 0.09 eV at 0.", "In our tests on oxides of Zn, Cd or main-group metals, DD-RSH-CAM's gap was usually wider than the measured one, in nine of them by 0.7 eV on average. So this gap may be too wide, and levels may lie nearer one edge or both than is given."]}, "run_times": ["HSE06 single point, with a search for lower states, in our DFT code (60 atoms): 315 s on 8 vCPUs (AMD EPYC).", "HSE06 relaxation, with a search for lower states, in our DFT code, 5 runs (60 atoms): 194 to 5,434 s each on 8 vCPUs (AMD EPYC, Intel Xeon).", "HSE06 band edges of the host in our DFT code (5 atoms): 12 s on 16 vCPUs (AMD EPYC).", "HSE06 relaxation of the host's own cell in our DFT code (5 atoms): 23 s on 8 vCPUs (AMD EPYC).", "HSE06 band edges of the host in our DFT code (5 atoms): 26 s on 8 vCPUs (AMD EPYC).", "DD-RSH-CAM single point, with a search for lower states, in our DFT code (60 atoms): 382 s on 8 vCPUs (AMD EPYC).", "DD-RSH-CAM relaxation, with a search for lower states, in our DFT code, 5 runs (60 atoms): 399 to 8,136 s each on 8 vCPUs (AMD EPYC, Intel Xeon).", "DD-RSH-CAM band edges of the host in our DFT code (5 atoms): 14 s on 16 vCPUs (AMD EPYC).", "DD-RSH-CAM relaxation of the host's own cell in our DFT code (5 atoms): 40 s on 8 vCPUs (Intel Xeon).", "DD-RSH-CAM band edges of the host in our DFT code (5 atoms): 98 s on 8 vCPUs (Intel Xeon).", "HSE06 single point of a reference in our DFT code, 2 runs (4 atoms): 20 to 67 s each on 8 vCPUs (AMD EPYC).", "r²SCAN single point, with a search for lower states, in our DFT code, 3 runs (60 atoms): 45 to 66 s each on 8 vCPUs (AMD EPYC).", "r²SCAN single point of a reference in our DFT code, 2 runs (4 atoms): 3 to 5 s each on 8 vCPUs (AMD EPYC)."]}